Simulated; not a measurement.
{"formula": "Sb2O3", "space_group": "C2/m", "property": "refractive index and optical absorption", "method": {"name": "r²SCAN+rVV10 by independent particles, moved to HSE06's gap, without excitons, local fields, phonons or spin–orbit coupling", "program": "dft", "known_error": "In our tests on 54 crystals with direct gaps over 1.2 eV, it missed the refractive index measured below the gap by 3% on average, while Abbe numbers were about a quarter too high, and absorption near the edge was often only half the measured."}, "notes": ["Local fields would lower the index and the absorption most for light polarised perpendicular to its chains. If p, d or f levels of Sb form a band edge, spin–orbit coupling mixes them, which can shrink the spread between polarisations.", "The onsets share the error of HSE06's gap. In our tests on 31 oxides and halides of Zn, Cd, Ga, In, Ge, Sn or Sb, HSE06's gap was nearly always narrower than the measured one, by 0.55 eV on average.", "Coordinates of k are in the reciprocal axes of the conventional cell.", "The remaining notes are on the crystal's structure and ground state.", "The gap in r²SCAN+rVV10 is typically 20 to 30% too narrow, by our tests."], "values": {"refractive_index_at_long_wavelengths": 2.15, "electronic_permittivity": 4.64, "refractive_index_at_589_nm": 2.24, "refractive_index_at_589_nm_by_polarisation": {"at 29° from a": 2.17, "at 19° from c": 2.21, "along b": 2.35}, "birefringence_at_long_wavelengths": 0.162, "birefringence_at_589_nm": 0.184, "abbe_number": 18, "onset_of_direct_absorption_at_1_per_μm_eV": 4.01, "onset_above_band_gap_eV": 0.12, "onset_of_direct_absorption_at_10_per_μm_eV": 4.14, "direct_absorption_at_589_nm_per_μm": 0, "efficiency_of_an_ideal_solar_cell_0.5_μm_thick_by_direct_absorption_percent": 0.0}, "measured": ["Measured on Sb2O3 (valentinite): refractive index 2.35 (at 589 nm, orthorhombic).", "Measured on Sb2O3 (senarmontite): refractive index 2.087 (at 589 nm, natural mineral).", "Measured on Sb2O3 (phase not stated): refractive index 2.19 (powder, average index).", "Measured on Sb2O3 (valentinite): refractive index 2.35 (biaxial crystal).", "Measured on Sb2O3 (phase not stated): refractive index 2.087.", "Measured on Sb2O3 (valentinite, Pccn): size of the birefringence 0.17 (single crystal)."], "structure": {"cell": {"a": 14.536, "b": 4.136, "c": 5.848, "beta": 99.98}, "sites": [["Sb", "4i", 0.1013, 0, 0.3122], ["Sb", "4i", 0.3488, 0, 0.2304], ["O", "4i", 0.1511, 0, 0.6527], ["O", "4i", 0.2127, 0, 0.1694], ["O", "4i", 0.3798, 0, 0.5822]], "relaxed_in": "r²SCAN+rVV10", "starting_structure": "a calculated one from the Alexandria database"}, "ground_state": {"method": "r²SCAN+rVV10", "program": "dft", "energy_above_hull_meV_per_atom": 36, "magnetic_order": "none"}, "notes_on_the_results": {"notes": ["Every transition is moved up by 0.67 eV, which makes the least direct gap 4.01 eV, as in HSE06. The band gap in HSE06 is 3.88 eV, and without phonons nothing is absorbed between the two.", "The transition across r²SCAN+rVV10's least direct gap, at a point near k = (0.51, 0.35, −0.46), is allowed: its Kane energy 2|p|²/m is 1.67 eV, as a mean over polarisations.", "Some polarisation reaches 1 per μm at 4.01 eV, and at 4.17 eV all of them do, a spread of 0.16 eV. The first polarisation lies along b and the last at 34° from c, 90° apart.", "Up to 11 eV, the mean ε₂, smoothed by 0.1 eV, has a peak of 6.3 at 5.6 eV.", "The remaining notes are on the crystal's structure and ground state.", "The crystal's relaxation began in space group P-1 with 10 atoms in the primitive cell, and ended within 0.03 Å of the higher symmetry of space group C2/m.", "The crystal lies 36 meV per atom above another structure of this formula, a measured one (COD 9007587) in space group Pccn, whose strongest bonds, judged by their lengths, form a three-dimensional network.", "Another structure of this formula, a measured one (COD 9007609) in space group Fd-3m, made of separate Sb₄O₆ molecules, lies 32 meV per atom below the crystal."]}, "run_times": {"this_property": ["HSE06 single point with band energies (10 atoms, 40 k-points, bands at 11 k-points): 16 s on 16 vCPUs (Intel Xeon).", "r²SCAN+rVV10 single point with independent-particle optics (10 atoms, 112 k-points, 84 bands, k·p interpolation between the k-points): 74 s on 4 vCPUs (Intel Xeon).", "r²SCAN+rVV10 single point with independent-particle optics (10 atoms, 112 k-points, 1 k-point for the optics, 18 empty bands): 53 s on 4 vCPUs (Intel Xeon).", "Together these used 13 vCPU-minutes."]}}